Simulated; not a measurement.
{"formula": "Y4Co4Al", "space_group": "C2/m", "property": "plasma frequency and Fermi velocity", "method": {"name": "r²SCAN", "program": "The DFT code and BoltzTraP2 26.3.1", "known_error": "In our tests on 28 metals, its plasma frequencies missed the measured ones by 13% in the median and were mostly too high, most of all in the magnets Fe and FeSn, at 1.7 and 2.6 times the measured."}, "notes": ["BoltzTraP2 interpolated the bands from 2498 irreducible k-points. The sums over the Fermi surface are at 300 K, without spin–orbit coupling, averaged over magnetic domains. The plasma frequency is Drude's, unscreened. All electrons are taken to have one mean free path λ, which isn't calculated. Correlations that make electrons heavier are left out.", "These are the figures of the magnetic order that is given, and can change much with that order.", "The remaining notes are on the crystal's structure and ground state.", "r²SCAN puts the magnetic metals Cr, Fe and Co too low in energy beside many of their compounds, so one that has been made can seem unstable, most of all where that element is among its competing phases.", "r²SCAN can give a metal moments that are too large, or that the real one lacks, and can choose the wrong order."], "caution": "The crystal's structure or ground state is in some doubt; see the notes after the results.", "structure": {"cell": {"a": 10.289, "b": 4.172, "c": 8.784, "beta": 109.4}, "sites": [["Y", "4i", 0.1108, 0, 0.3826], ["Y", "4i", 0.2405, 0, 0.8389], ["Co", "4i", 0.4198, 0, 0.3772], ["Co", "4i", 0.4668, 0, 0.1444], ["Al", "2a", 0, 0, 0]], "relaxed_in": "r²SCAN", "starting_structure": "a guess, made by putting other elements into another crystal's structure, and relaxing or resizing it with learned potentials"}, "values": {"plasma_frequency_eV": 1.65, "rms_fermi_velocity_1e5_m_per_s": 1.69, "resistivity_times_mean_free_path_1e-16_ohm_m2": 33.0, "lowest_plasma_frequency_eV": 1.51, "highest_plasma_frequency_eV": 1.77, "resistivity_times_mean_free_path_along_best_axis_1e-16_ohm_m2": 29.9, "resistivity_times_mean_free_path_along_worst_axis_1e-16_ohm_m2": 38.6}, "ground_state": {"method": "r²SCAN", "program": "dft", "energy_above_hull_meV_per_atom": 14, "magnetic_order": "antiferromagnetic", "kind_of_order_is_decided_in_this_method": false}, "notes_on_the_results": {"notes": ["The plasma frequency is 1.77 eV along b, 1.66 at 15° from the normal to the ab plane and 1.51 at 15° from a, with a root mean square of 1.65. On their own k-mesh, these sums have 0.72 states per eV and atom at the Fermi level.", "The resistivity times λ is 29.9 × 10⁻¹⁶ Ω m² along b, 31.6 at 11° from the normal to the ab plane and 38.6 at 11° from a, with a harmonic mean of 33.0.", "The remaining notes are on the crystal's structure and ground state.", "The magnetic order is undecided, since the lowest states are too close to rank with confidence.", "In its magnetic order, a distortion strains the crystal by up to 0.6% and shifts atoms by up to 0.02 Å, which is averaged out in the structure that is given."]}, "run_times": {"this_property": ["r²SCAN single point with band energies, 15 runs (18 atoms, 288 k-points, spin-polarised): from 80 s (bands at 320 k-points) to 2.4 min (bands at 306 k-points) on 16 vCPUs (AMD EPYC), summing to 30 min.", "BoltzTraP2, band interpolation and Boltzmann transport, 4 runs (18 atoms, 20 bands): from 5 s (122 irreducible k-points) to 44 s (2,498 irreducible k-points) on 4 vCPUs (AMD EPYC), summing to 66 s.", "Together these used 7.9 vCPU-hours."]}}